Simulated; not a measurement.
{"formula": "LiBa2B5O10", "space_group": "P2_1/m", "property": "lattice thermal conductivity", "of": {"temperature_K": 600}, "method": {"name": "the phonons' Boltzmann equation with three-phonon, four-phonon and isotope scattering, and wave-like tunnelling between branches, on forces from r²SCAN", "program": "The DFT code, phono3py 4.13 and FourPhonon 1.3, with our own scripts for the force constants", "known_error": "In our test of r²SCAN near 300 K on 7 crystals with such strongly damped phonons, it was typically a factor of 1.4 from the measured value, and mostly too low."}, "notes": ["The crystal is taken as perfectly ordered, and any mixing of its elements on one kind of site, as in a solid solution, would usually lower the conductivity, and greatly if their masses differ widely.", "The conductivity is a mean over directions, for the perfect lattice as it is at 0 K, whether or not that survives to this temperature.", "The force constants were fitted to the forces in 70 randomly displaced supercells, with Born charges found by perturbation theory with r²SCAN.", "The strongest bonds set the cubic forces' share, which says little of a loosely held atom.", "The carriers' medians are weighted by the heat that each mode carries, and that of the free path needn't be the product of the other two. These medians follow whichever modes still carry the heat, so more scattering can raise them.", "The carriers' speed along a direction is only its part that way, and the figures that name no direction are of the mean.", "Branches are counted from the lowest at each wavevector.", "The phonons' mesh has 135 wavevectors, and a listed mode's share of the heat is that of all its equivalent wavevectors together. The modes nearest Γ also stand for the longer waves that the mesh misses, so their shares, and those of the lowest frequencies, depend on the mesh. The four-phonon rates are sampled at random, so the lifetime and share of a mode that is scattered mostly that way can be far off.", "Tunnelling between branches is in the conductivity, and is left out of the shares of the heat and of the medians.", "Wavevectors q are in the reciprocal axes of the conventional cell.", "The remaining notes are on the crystal's structure and ground state.", "The gap in r²SCAN is typically 20 to 30% too narrow, by our tests."], "caution": "Some of these results are doubtful; see the notes after them.", "structure": {"cell": {"a": 4.416, "b": 14.581, "c": 6.719, "beta": 104.31}, "sites": [["Li", "2e", 0.0125, 0.25, 0.0229], ["Ba", "4f", 0.3338, 0.5885, 0.6966], ["B", "2e", 0.2334, 0.25, 0.4974], ["B", "4f", 0.0484, 0.5796, 0.1779], ["B", "4f", 0.44, 0.1637, 0.8239], ["O", "2e", 0.0529, 0.25, 0.3053], ["O", "2e", 0.3775, 0.25, 0.9167], ["O", "4f", 0.1715, 0.5131, 0.3096], ["O", "4f", 0.2201, 0.6454, 0.1052], ["O", "4f", 0.2779, 0.0868, 0.8973], ["O", "4f", 0.3319, 0.1678, 0.5974]], "relaxed_in": "r²SCAN", "starting_structure": "a calculated one from the Materials Project"}, "values": {"conductivity_W_per_m_K": 1.3, "conductivity_by_axis_W_per_m_K": {"a": 2.0, "b": 0.93, "c": 1.1}, "isotopically_pure_conductivity_W_per_m_K": 1.4, "conductivity_in_100_nm_grains_W_per_m_K": 1.3, "conductivity_by_axis_within_one_100_nm_grain_W_per_m_K": {"a": 1.9, "b": 0.88, "c": 0.98}, "frequency_below_which_heat_is_carried_in_100_nm_grains_cm-1": {"50%": 70, "90%": 790}, "percent_of_heat_by_the_lowest_three_branches_in_100_nm_grains": 39, "lattice_thermal_diffusivity_mm2_per_s": 0.46, "isochoric_heat_capacity_MJ_per_m3_K": 2.92, "heat_carriers": {"median_free_path_nm": 3.4, "median_speed_km_per_s": 2.2, "median_lifetime_ps": 2.0, "percent_of_heat_capacity_that_carries_half_the_heat": 1.3}, "heat_carriers_along_the_best_direction": {"median_speed_km_per_s": 1.9, "median_lifetime_ps": 1.1, "percent_of_heat_capacity_that_carries_half_the_heat": 2.9}, "heat_carriers_along_the_worst_direction": {"median_speed_km_per_s": 1.6, "median_lifetime_ps": 3.4, "percent_of_heat_capacity_that_carries_half_the_heat": 0.25}, "frequency_below_which_heat_is_carried_cm-1": {"50%": 64, "90%": 702}, "percent_of_heat_by_frequency_cm-1": {"0 to 100": 62, "100 to 200": 7, "200 to 300": 6, "300 to 400": 5, "400 to 500": 3, "500 to 600": 4, "600 to 700": 4, "700 to 800": 1, "800 to 900": 3, "900 to 1000": 2, "over 1000": 4}, "percent_of_heat_by_branch": {"1": 20, "2": 15, "3": 9, "4": 6, "5": 6, "6": 2, "7 to 108": 43}, "modes_that_carry_the_most_heat": [{"branch": 1, "at": "q = (1/9, 0, 0)", "equivalent_wavevectors": 2, "frequency_cm-1": 26, "speed_km_per_s": 3.6, "lifetime_ps": 13, "percent_of_heat": 5.2}, {"branch": 3, "at": "q = (1/9, 0, 0)", "equivalent_wavevectors": 2, "frequency_cm-1": 54, "speed_km_per_s": 4.9, "lifetime_ps": 4.4, "percent_of_heat": 3.3}, {"branch": 1, "at": "q = (1/9, 1/3, 0)", "equivalent_wavevectors": 4, "frequency_cm-1": 33, "speed_km_per_s": 2.8, "lifetime_ps": 6.2, "percent_of_heat": 2.6}, {"branch": 2, "at": "q = (1/9, 1/3, 0)", "equivalent_wavevectors": 4, "frequency_cm-1": 35, "speed_km_per_s": 2.8, "lifetime_ps": 5.6, "percent_of_heat": 2.4}, {"branch": 1, "at": "q = (0, 1/3, 0)", "equivalent_wavevectors": 2, "frequency_cm-1": 20, "speed_km_per_s": 2.6, "lifetime_ps": 11, "percent_of_heat": 2.1}, {"branch": 2, "at": "q = (0, 1/3, 0)", "equivalent_wavevectors": 2, "frequency_cm-1": 26, "speed_km_per_s": 3.3, "lifetime_ps": 6.8, "percent_of_heat": 2.1}, {"branch": 2, "at": "q = (0, 0, 1/5)", "equivalent_wavevectors": 2, "frequency_cm-1": 27, "speed_km_per_s": 2.2, "lifetime_ps": 10, "percent_of_heat": 2.0}, {"branch": 5, "at": "q = (1/9, 1/3, 0)", "equivalent_wavevectors": 4, "frequency_cm-1": 62, "speed_km_per_s": 3.8, "lifetime_ps": 2.6, "percent_of_heat": 2.0}], "heat_capacity_weighted_anharmonic_linewidth_percent_of_frequency": 5.4, "that_linewidth_without_four_phonon_scattering_percent": 3.3, "cubic_forces_at_classical_thermal_displacements_percent_of_harmonic": 18, "four_phonon_percent_of_heat_carrying_phonons_scattering": 21, "tunnelling_percent_of_conductivity": 37}, "ground_state": {"method": "r²SCAN", "program": "dft", "energy_above_hull_meV_per_atom": 0, "magnetic_order": "none"}, "notes_on_the_results": {"notes": ["The conductivity would be 20% higher without four-phonon scattering, and unchanged in the relaxation-time approximation.", "Our own correction for the longest sound waves, which phono3py's mesh samples poorly, gives 9% of the conductivity.", "The grains' walls are taken to scatter every phonon. The conductivity in grains includes 0.49 W/(m K) of tunnelling, which was calculated again with the walls' scattering added to the modes' widths. The values by axis within one grain include tunnelling.", "Tunnelling isn't calculated again for the mean values without four-phonon scattering and with one isotope of each element, but is held at 0.49 W/(m K).", "By the fitted force constants, the lowest optical mode at Γ is 49 cm⁻¹, moving the atoms mostly along c, with 76% of its kinetic energy on Ba and 20% on O; and the lowest mode of the waves that double the cell, at q = (0, 1/2, 0), is 30 cm⁻¹, moving the atoms mostly along c, with 59% of its kinetic energy on Ba and 30% on O. Under 40 cm⁻¹ the fit can be off by tens of cm⁻¹, and can hide a weak instability. A mode can be low because its atoms are heavy, so these shares needn't show which atom is held most loosely.", "At 600 K its phonons are strongly damped. Heat then also shifts their frequencies, which is left out, and can change the value by a third or more.", "A separate calculation of its harmonic spectrum, by frozen waves, found no imaginary mode at its own wavevectors."]}, "run_times": {"this_property": ["Drawing of randomly displaced supercells: 3 s on 4 vCPUs (AMD EPYC).", "r²SCAN single point, 74 runs: from 7 s (108 atoms, 2 k-points) to 34 s (180 atoms, 6 k-points) on 16 vCPUs (AMD EPYC), summing to 16 min.", "r²SCAN DFPT permittivity and Born charges with their ground state (36 atoms, 24 k-points, further k-points of its own for the field's response): 30 s on 16 vCPUs (AMD EPYC).", "phono3py and FourPhonon, phonon Boltzmann transport with three-phonon scattering and randomly sampled four-phonon processes, after a fit of force constants to given forces (36 atoms, 135 three-phonon q-points): 13 min on 16 vCPUs (AMD EPYC).", "Together these used 7.9 vCPU-hours."]}}